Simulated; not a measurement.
{"subject": "A step of wet etching: the Ga–As bond of Ga(OH)₂(H₂O)–AsH₂, attacked in water by HCl, with 3 further water molecules", "context": "The cluster is a free molecule that stands for one site of GaAs, with no lattice to hold it. A metal starts with at most four neighbours here, fewer than it has in many solids, and so may react far more easily than its film. Its levels include its uptake of water, which is taken to be fast, so they aren't like for like with a nonmetal's. It can take up only the case's own few waters, which it shares with any second metal, so it may still have too few. The etchant is met in hydrochloric acid and the SC-2 clean. Clusters and etchants are crossed systematically, so this needn't be a workable etch, and one step's rate isn't a film's etch rate.", "cluster_smiles": "[OH][Ga:1]([OH])(<-[OH2])[AsH2:2]", "etchant_smiles": "[ClH:3]", "numbered_atoms": "1 is the centre, 2 leaves it, and 3 or an atom like it attacks. Protons on N, O, S and halogens are free to move, so the names are of the starting forms.", "total_charge": 0, "method": {"search": "A learned potential (OrbMol-v2), with a correction for the solvent that we fitted to DFT, searched at random for the complexes, intermediates and saddles, with protons passing directly or by way of the other molecules. It kept only paths on which the named etchant breaks the named bond, though a water may bind the centre too, and which leave the cluster's other bonds whole. So an attack by another of the molecules, on another bond or on a capping group may be faster. Most of that search ran on a quicker network that we taught to copy the potential, which then refined the lowest. A second search tried more of the waters on each metal, and other ways of sharing them and their protons, at the minima and saddles of the likelier paths, and a third did so again at those that then seemed to decide the barrier. DFT converged those that seemed clearly lower, and ωB97M-V chose among them. B3LYP-D4 binds each of a metal's ligands about 10 kJ/mol more weakly than ωB97M-V. That, and its liking for H₃O⁺, were then allowed for in choosing those forms, the paths and the side wells. All structures are closed shells, so no path by way of radicals, or of the solid's own electrons and holes, was searched.", "structures_and_vibrations": "B3LYP-D4 in PySCF, in a C-PCM continuum of water with SMD's radii (but at least 2 Å for metals), then converged the lowest candidates, followed each saddle downhill to both its ends by relaxations in short steps, and gave the vibrations, by differences of its forces. Its basis is def2-SVP on H to F, and def2-TZVP on heavier atoms without the main groups' f functions, with diffuse functions on N, chalcogens and halogens. Every structure, vibration and energy here is from DFT or beyond. ", "energies": "Final energies are single points by PySCF, in the def2-TZVPD basis with density fitting, in SMD's continuum of water at 25 °C, with SMD18's radii for Br and I and at least 2 Å for each metal. Elements past Kr have def2's scalar-relativistic core potentials, and there is no other relativity, no spin–orbit coupling and no counterpoise correction. The second continuum is C-PCM, with 1.2 times the van der Waals radii (1.32 Å for H, and at least 2.4 Å for metals) and no surface tensions. The values in a vacuum are on the same structures. There most ions with two or more negative charges don't bind their last electrons, which only the basis holds in. CCSD(T) is a composite estimate of its basis limit in a vacuum, with ωB97M-V's solvation energy added: Hartree–Fock in quadruple zeta, MP2's correlation extrapolated from triple and quadruple zeta (both by PySCF), and Psi4's DLPNO-CCSD(T) less its local MP2 in triple zeta, with its normal cut-offs, but for a tight one on pairs and looser ones on triples. The bases are jun-cc-pV(n+d)Z for H, B to F and Al to Cl, cc-pwCVnZ for the d block, and aug-cc-pwCVnZ less its highest diffuse shell for the heavier p block, with core potentials from Cu on. The d block's outer cores and the heavier p block's d shells are correlated, and other cores are frozen. On 14 small reactions of ours, the local approximation was 0.014 eV (0.6% of their mean size) from canonical CCSD(T) on average, and at most 0.04 eV (3%), and bound every complex a little too weakly.", "charges_and_bond_orders": "Charges, Wiberg's bond orders (both in intrinsic atomic orbitals) and frontier levels are ωB97M-V's in SMD. Atoms are numbered by their lines in that point's own structure, and angles are in degrees.", "free_energies": "A free energy adds to each method's energy the zero-point and thermal terms of a rigid rotor and harmonic oscillator, with Grimme's free-rotor entropy for soft modes, at 1 mol/L. Each state is the lowest arrangement that was found for it, with no symmetry number or entropy of conformers, so values are for one bond. Changes of conformer and of hydrogen bonds, the moves of protons away from an intermediate's centre or within the reactants' and products' complexes, and a metal's uptake of water are all taken to be fast.", "barriers_and_rates": "The barrier is the largest rise in free energy along the path, from the separate reactants, their complex, or any intermediate that is reached before that rise's top. B3LYP-D4, with estimated thermal terms, judges which minima off the path are so reached. But where such a minimum seemed deep enough to raise the barrier, and its way in lay within about 30 kJ/mol of that top, ωB97M-V at 25 °C settles it for all methods. Every method's barrier is along the path that is lowest by ωB97M-V, which needn't be its own lowest. Rates are Eyring's, with no tunnelling or recrossing. The continuum is that of pure water at 25 °C at every temperature, which is a rough stand-in for a hot or concentrated bath, and its own entropy is counted in the energy. Bringing molecules together costs a gas's entropy here, so a barrier from the separate reactants probably grows too fast with temperature, by roughly 15 kJ/mol in 100 K, and these rates give no reliable activation energy."}, "known_errors": "These calculations missed their check against measurements, in every method. On 31 measured rates of molecules in water, ωB97M-V's barriers are 13 kJ/mol (17%) off on average, which is over a hundredfold in rate. It orders 49 of 53 clearly different pairs of molecules' rates rightly, but its differences are about as far off as the measured ones are large. Against 19 etch rates of Si, Ge and their compounds, each taken as one site's barrier, it's 27 kJ/mol (30%) off, and orders only 16 of 21 clear pairs rightly, so it doesn't predict selectivities. Its 22 activation energies are 30 kJ/mol (51%) too low on average. No molecule tested an oxidation, fluoride's attack on Si, or any bond of Si or Ge but Si–O, and nothing tested HfO₂, ZrO₂, a low-k film or any III–V compound but AlN. For metals, ωB97M-V's barriers are 15 kJ/mol (29%) too low on average for eight exchanges on dissolved Al and Ga. Against nine etch rates of metals' oxides they are 44 (54%) too low, and order only 8 of 14 clear pairs rightly. In our own tests, three new searches in place of the one, with an earlier and less thorough way of following them up, moved 102 barriers by 4 kJ/mol (6%) on average, 13 of them by over 10, and by at most 26. Converging and vibrating the structures again in a triple-zeta basis on every atom moved 21 smaller cases' barriers by 1.2 kJ/mol (1.4%) on average, and by at most 4. The forces leave out the grid's response. Adding it, on a finer grid, moved 34 structures' free energies by 0.3 kJ/mol on average (0.4% of a typical barrier), and by at most 3.", "separate_reactants": {"about": "The zero of every level is the cluster alone at 1 mol/L, and the etchant together with its waters at 1 mol/L, each in the continuum. That leaves out the coming together of Cl⁻ and H₃O⁺ from a dilute bath, whose free energy is +22 kJ/mol by ωB97M-V at 1 mol/L, from three waters round each. Its metal has taken up no more water there, so the other levels include any that it then binds.", "cluster": {"centre": "Ga2", "centre's_charge": 1.08, "centre's_neighbours": [{"atoms": "Ga2–As5", "group": "AsH₂, which leaves", "length_ang": 2.428, "bond_order": 0.95, "charge": -0.14}, {"atoms": "Ga2–O1", "group": "OH", "length_ang": 1.856, "bond_order": 0.68, "charge": -0.94, "hydrogen_bonds_accepted": 0, "angle_from_the_leaving_atom": 122}, {"atoms": "Ga2–O3", "group": "OH₂", "length_ang": 2.097, "bond_order": 0.33, "charge": -0.68, "hydrogen_bonds_accepted": 0, "angle_from_the_leaving_atom": 106}, {"atoms": "Ga2–O4", "group": "OH", "length_ang": 1.854, "bond_order": 0.68, "charge": -0.94, "hydrogen_bonds_accepted": 0, "angle_from_the_leaving_atom": 123}], "highest_filled_eV": -8.891, "lowest_empty_eV": 0.555}, "etchant_with_its_waters": {"molecules": "Cl⁻ + H₃O⁺ + 2 H₂O", "highest_filled_eV": -9.665}}, "mechanism": "binding first: the metal takes a new group, beside its waters or in place of one, and the bond breaks afterwards", "lowest_path_found": [{"point": "the reactants' complex", "molecules": "AsGaH₇O₃⁺ + Cl⁻ + 3 H₂O", "free_energy_at_25_C_kJ_per_mol": {"ωB97M-V": -30.0, "PBE0-D3(BJ)": -31.1, "r²SCAN-D4": -29.7, "LC-ωPBE-D3(BJ)": -24.6, "CCSD(T)": -27.6, "ωB97M-V in C-PCM": -33.0}, "energy_without_thermal_terms_by_ωB97M-V_kJ_per_mol": -102.3, "centre": "Ga2", "centre's_charge": 1.07, "centre's_neighbours": [{"atoms": "Ga2–As5", "group": "AsH₂, which leaves", "length_ang": 2.41, "bond_order": 1.02, "charge": -0.06}, {"atoms": "Ga2–O1", "group": "OH₂", "length_ang": 1.967, "bond_order": 0.45, "charge": -0.72, "hydrogen_bonds_accepted": 0, "angle_from_the_leaving_atom": 117}, {"atoms": "Ga2–O3", "group": "OH", "length_ang": 1.856, "bond_order": 0.68, "charge": -0.89, "hydrogen_bonds_accepted": 1, "angle_from_the_leaving_atom": 128}, {"atoms": "Ga2–O4", "group": "OH₂", "length_ang": 2.011, "bond_order": 0.41, "charge": -0.7, "hydrogen_bonds_accepted": 0, "angle_from_the_leaving_atom": 112}]}, {"point": "saddle 1", "what": "Between the two ends of its descents, Ga2–Cl6 forms.", "unstable_mode_per_cm": "48i", "that_mode_mostly_changes": ["Ga2–Cl6"], "free_energy_at_25_C_kJ_per_mol": {"ωB97M-V": -11.6, "PBE0-D3(BJ)": -9.9, "r²SCAN-D4": -8.5, "LC-ωPBE-D3(BJ)": -6.0, "CCSD(T)": -6.4, "ωB97M-V in C-PCM": -28.3}, "energy_without_thermal_terms_by_ωB97M-V_kJ_per_mol": -80.2, "centre": "Ga2", "centre's_charge": 1.01, "centre's_neighbours": [{"atoms": "Ga2–As5", "group": "AsH₂, which leaves", "length_ang": 2.418, "bond_order": 0.99, "charge": -0.09}, {"atoms": "Ga2–O1", "group": "OH", "length_ang": 1.861, "bond_order": 0.65, "charge": -0.88, "hydrogen_bonds_accepted": 1, "angle_from_the_leaving_atom": 126}, {"atoms": "Ga2–O3", "group": "OH₂", "length_ang": 2.017, "bond_order": 0.4, "charge": -0.69, "hydrogen_bonds_accepted": 0, "angle_from_the_leaving_atom": 108}, {"atoms": "Ga2–O4", "group": "OH₂", "length_ang": 1.986, "bond_order": 0.42, "charge": -0.71, "hydrogen_bonds_accepted": 0, "angle_from_the_leaving_atom": 118}, {"atoms": "Ga2–Cl6", "group": "Cl", "length_ang": 3.029, "bond_order": 0.23, "charge": -0.76, "hydrogen_bonds_accepted": 1, "angle_from_the_leaving_atom": 90}]}, {"point": "intermediate 1", "what": "an intermediate with the bond whole, and a new group other than water on the metal", "molecules": "AsGaH₅O₂Cl + 4 H₂O", "free_energy_at_25_C_kJ_per_mol": {"ωB97M-V": -54.4, "PBE0-D3(BJ)": -59.4, "r²SCAN-D4": -54.5, "LC-ωPBE-D3(BJ)": -55.8, "CCSD(T)": -55.4, "ωB97M-V in C-PCM": -68.3}, "energy_without_thermal_terms_by_ωB97M-V_kJ_per_mol": -113.9, "centre": "Ga2", "centre's_charge": 0.91, "centre's_neighbours": [{"atoms": "Ga2–As5", "group": "AsH₂, which leaves", "length_ang": 2.426, "bond_order": 0.97, "charge": -0.11}, {"atoms": "Ga2–O1", "group": "OH", "length_ang": 1.888, "bond_order": 0.58, "charge": -0.84, "hydrogen_bonds_accepted": 2, "angle_from_the_leaving_atom": 121}, {"atoms": "Ga2–O3", "group": "OH₂", "length_ang": 1.967, "bond_order": 0.45, "charge": -0.72, "hydrogen_bonds_accepted": 0, "angle_from_the_leaving_atom": 109}, {"atoms": "Ga2–Cl6", "group": "Cl", "length_ang": 2.254, "bond_order": 0.79, "charge": -0.46, "hydrogen_bonds_accepted": 0, "angle_from_the_leaving_atom": 117}], "imaginary_modes_counted_as_real_per_cm": ["6i"]}, {"point": "saddle 2", "what": "Between the two ends of its descents, H16 moves from O8 to As5.", "unstable_mode_per_cm": "998i", "that_mode_mostly_changes": ["O8–H16", "As5–H16"], "free_energy_at_25_C_kJ_per_mol": {"ωB97M-V": 26.8, "PBE0-D3(BJ)": 12.3, "r²SCAN-D4": 13.6, "LC-ωPBE-D3(BJ)": 12.2, "CCSD(T)": 31.6, "ωB97M-V in C-PCM": 25.1}, "energy_without_thermal_terms_by_ωB97M-V_kJ_per_mol": -29.7, "centre": "Ga2", "centre's_charge": 0.99, "centre's_neighbours": [{"atoms": "Ga2–As5", "group": "AsH₃, which leaves", "length_ang": 2.439, "bond_order": 0.8, "charge": 0.14}, {"atoms": "Ga2–O1", "group": "OH", "length_ang": 1.869, "bond_order": 0.62, "charge": -0.9, "hydrogen_bonds_accepted": 1, "angle_from_the_leaving_atom": 113}, {"atoms": "Ga2–O3", "group": "OH", "length_ang": 1.87, "bond_order": 0.63, "charge": -0.89, "hydrogen_bonds_accepted": 1, "angle_from_the_leaving_atom": 105}, {"atoms": "Ga2–Cl6", "group": "Cl", "length_ang": 2.252, "bond_order": 0.79, "charge": -0.46, "hydrogen_bonds_accepted": 0, "angle_from_the_leaving_atom": 114}], "other_changing_bonds": [{"atoms": "As5–H16", "length_ang": 1.692, "bond_order": 0.63}, {"atoms": "O8–H16", "length_ang": 1.353, "bond_order": 0.3}]}, {"point": "intermediate 2", "what": "an intermediate with the bond whole, and a new group other than water on the metal", "molecules": "AsGaH₇O₃Cl + 3 H₂O", "free_energy_at_25_C_kJ_per_mol": {"ωB97M-V": -20.0, "PBE0-D3(BJ)": -14.0, "r²SCAN-D4": -18.0, "LC-ωPBE-D3(BJ)": -25.0, "CCSD(T)": -11.9, "ωB97M-V in C-PCM": -20.9}, "energy_without_thermal_terms_by_ωB97M-V_kJ_per_mol": -79.9, "centre": "Ga2", "centre's_charge": 1.07, "centre's_neighbours": [{"atoms": "Ga2–As5", "group": "AsH₃, which leaves", "length_ang": 2.789, "bond_order": 0.43, "charge": 0.29}, {"atoms": "Ga2–O1", "group": "OH₂", "length_ang": 2.075, "bond_order": 0.35, "charge": -0.71, "hydrogen_bonds_accepted": 0, "angle_from_the_leaving_atom": 174}, {"atoms": "Ga2–O3", "group": "OH", "length_ang": 1.862, "bond_order": 0.63, "charge": -0.89, "hydrogen_bonds_accepted": 1, "angle_from_the_leaving_atom": 90}, {"atoms": "Ga2–Cl6", "group": "Cl", "length_ang": 2.242, "bond_order": 0.79, "charge": -0.45, "hydrogen_bonds_accepted": 0, "angle_from_the_leaving_atom": 92}, {"atoms": "Ga2–O9", "group": "OH", "length_ang": 1.862, "bond_order": 0.63, "charge": -0.89, "hydrogen_bonds_accepted": 1, "angle_from_the_leaving_atom": 84}]}, {"point": "saddle 3", "what": "Between the two ends of its descents, Ga2–As5 breaks.", "unstable_mode_per_cm": "42i", "that_mode_mostly_changes": ["Ga2–As5"], "free_energy_at_25_C_kJ_per_mol": {"ωB97M-V": -21.2, "PBE0-D3(BJ)": -13.3, "r²SCAN-D4": -17.7, "LC-ωPBE-D3(BJ)": -23.4, "CCSD(T)": -15.3, "ωB97M-V in C-PCM": -27.6}, "energy_without_thermal_terms_by_ωB97M-V_kJ_per_mol": -78.5, "note": "By ωB97M-V, with the thermal terms, it lies under a neighbouring minimum, and so is no barrier from that side.", "centre": "Ga2", "centre's_charge": 1.12, "centre's_neighbours": [{"atoms": "Ga2–As5", "group": "AsH₃, which leaves", "length_ang": 3.078, "bond_order": 0.27, "charge": 0.22}, {"atoms": "Ga2–O1", "group": "OH", "length_ang": 1.85, "bond_order": 0.64, "charge": -0.88, "hydrogen_bonds_accepted": 1, "angle_from_the_leaving_atom": 80}, {"atoms": "Ga2–O4", "group": "OH₂", "length_ang": 2.019, "bond_order": 0.39, "charge": -0.7, "hydrogen_bonds_accepted": 0, "angle_from_the_leaving_atom": 174}, {"atoms": "Ga2–Cl6", "group": "Cl", "length_ang": 2.223, "bond_order": 0.81, "charge": -0.43, "hydrogen_bonds_accepted": 0, "angle_from_the_leaving_atom": 88}, {"atoms": "Ga2–O8", "group": "OH", "length_ang": 1.849, "bond_order": 0.65, "charge": -0.89, "hydrogen_bonds_accepted": 1, "angle_from_the_leaving_atom": 85}], "other_imaginary_modes_counted_as_real_per_cm": ["47i"]}, {"point": "the products' complex", "molecules": "GaH₄O₃Cl + AsH₃ + 3 H₂O", "free_energy_at_25_C_kJ_per_mol": {"ωB97M-V": -38.3, "PBE0-D3(BJ)": -34.5, "r²SCAN-D4": -37.1, "LC-ωPBE-D3(BJ)": -42.5, "CCSD(T)": -37.7, "ωB97M-V in C-PCM": -44.7}, "energy_without_thermal_terms_by_ωB97M-V_kJ_per_mol": -86.2, "centre": "Ga2", "centre's_charge": 1.23, "centre's_neighbours": [{"atoms": "Ga2–As5", "group": "AsH₃, which leaves", "length_ang": 4.104, "bond_order": 0, "charge": 0.13}, {"atoms": "Ga2–O1", "group": "OH", "length_ang": 1.841, "bond_order": 0.67, "charge": -0.88, "hydrogen_bonds_accepted": 1}, {"atoms": "Ga2–O3", "group": "OH", "length_ang": 1.841, "bond_order": 0.66, "charge": -0.88, "hydrogen_bonds_accepted": 1}, {"atoms": "Ga2–O4", "group": "OH₂", "length_ang": 1.945, "bond_order": 0.45, "charge": -0.71, "hydrogen_bonds_accepted": 0}, {"atoms": "Ga2–Cl6", "group": "Cl", "length_ang": 2.21, "bond_order": 0.84, "charge": -0.43, "hydrogen_bonds_accepted": 0}]}], "barrier": {"at_25_C_kJ_per_mol": {"ωB97M-V": 81.2, "PBE0-D3(BJ)": 71.7, "r²SCAN-D4": 68.1, "LC-ωPBE-D3(BJ)": 68.0, "CCSD(T)": 87.1, "ωB97M-V in C-PCM": 93.3}, "range_over_the_methods_kJ_per_mol": 25.3, "that_range_as_percent_of_ωB97M-V's_barrier": 31, "by_ωB97M-V_it_runs": "from intermediate 1 to saddle 2", "its_parts_by_ωB97M-V_kJ_per_mol": {"energy_in_a_vacuum": 107.3, "the_continuum": -23.1, "zero_point_energy": -10.8, "thermal_enthalpy": -3.7, "minus_T_times_entropy": 11.5}, "the_same_rise_by_the_structures'_B3LYP-D4_kJ_per_mol": 75.3}, "rates": [{"celsius": 25, "barrier_by_ωB97M-V_kJ_per_mol": 81.2, "log10_of_the_rate_per_second_with_1_mol_per_L_of_etchant_with_its_parts_together": {"ωB97M-V": -1.4, "PBE0-D3(BJ)": 0.2, "r²SCAN-D4": 0.9, "LC-ωPBE-D3(BJ)": 0.9, "CCSD(T)": -2.5, "ωB97M-V in C-PCM": -3.6}}, {"celsius": 80, "barrier_by_ωB97M-V_kJ_per_mol": 82.8, "log10_of_the_rate_per_second_with_1_mol_per_L_of_etchant_with_its_parts_together": {"ωB97M-V": 0.6, "PBE0-D3(BJ)": 2.0, "r²SCAN-D4": 2.6, "LC-ωPBE-D3(BJ)": 2.6, "CCSD(T)": -0.3, "ωB97M-V in C-PCM": -1.2}}], "another_path": {"mechanism": "direct: no adduct of the new group was found to lie on the path", "points": ["the reactants' complex", {"point": "saddle 4", "what": "Between the two ends of its descents, H16 moves from Cl6 to As5.", "unstable_mode_per_cm": "378i", "that_mode_mostly_changes": ["As5–H16", "Cl6–H16"], "free_energy_at_25_C_kJ_per_mol": {"ωB97M-V": 36.3, "PBE0-D3(BJ)": 21.4, "r²SCAN-D4": 22.1, "LC-ωPBE-D3(BJ)": 24.5, "CCSD(T)": 34.0, "ωB97M-V in C-PCM": 35.5}, "energy_without_thermal_terms_by_ωB97M-V_kJ_per_mol": -2.6, "centre": "Ga2", "centre's_charge": 1.14, "centre's_neighbours": [{"atoms": "Ga2–As5", "group": "AsH₂, which leaves", "length_ang": 2.432, "bond_order": 0.84, "charge": 0.0}, {"atoms": "Ga2–O1", "group": "OH", "length_ang": 1.85, "bond_order": 0.7, "charge": -0.93, "hydrogen_bonds_accepted": 0, "angle_from_the_leaving_atom": 121}, {"atoms": "Ga2–O3", "group": "OH", "length_ang": 1.866, "bond_order": 0.64, "charge": -0.89, "hydrogen_bonds_accepted": 1, "angle_from_the_leaving_atom": 116}, {"atoms": "Ga2–O7", "group": "OH₂", "length_ang": 1.976, "bond_order": 0.42, "charge": -0.73, "hydrogen_bonds_accepted": 0, "angle_from_the_leaving_atom": 106}], "other_changing_bonds": [{"atoms": "As5–H16", "length_ang": 1.905, "bond_order": 0.37}, {"atoms": "Cl6–H16", "length_ang": 1.482, "bond_order": 0.58}]}, {"point": "intermediate 3", "what": "an intermediate with the bond whole, and no new group other than water on the metal", "molecules": "AsGaH₉O₄⁺ + Cl⁻ + 2 H₂O", "free_energy_at_25_C_kJ_per_mol": {"ωB97M-V": -2.5, "PBE0-D3(BJ)": 2.8, "r²SCAN-D4": -2.9, "LC-ωPBE-D3(BJ)": -9.1, "CCSD(T)": 7.7, "ωB97M-V in C-PCM": -0.3}, "energy_without_thermal_terms_by_ωB97M-V_kJ_per_mol": -59.9, "centre": "Ga2", "centre's_charge": 1.21, "centre's_neighbours": [{"atoms": "Ga2–As5", "group": "AsH₃, which leaves", "length_ang": 2.652, "bond_order": 0.54, "charge": 0.34}, {"atoms": "Ga2–O1", "group": "OH", "length_ang": 1.845, "bond_order": 0.7, "charge": -0.93, "hydrogen_bonds_accepted": 0, "angle_from_the_leaving_atom": 95}, {"atoms": "Ga2–O3", "group": "OH", "length_ang": 1.858, "bond_order": 0.64, "charge": -0.89, "hydrogen_bonds_accepted": 1, "angle_from_the_leaving_atom": 90}, {"atoms": "Ga2–O4", "group": "OH₂", "length_ang": 1.965, "bond_order": 0.44, "charge": -0.71, "hydrogen_bonds_accepted": 0, "angle_from_the_leaving_atom": 89}, {"atoms": "Ga2–O8", "group": "OH₂", "length_ang": 2.11, "bond_order": 0.33, "charge": -0.7, "hydrogen_bonds_accepted": 0, "angle_from_the_leaving_atom": 176}]}, {"point": "saddle 5", "what": "Between the two ends of its descents, Ga2–Cl6 forms and Ga2–As5 breaks.", "unstable_mode_per_cm": "86i", "that_mode_mostly_changes": ["Ga2–Cl6"], "free_energy_at_25_C_kJ_per_mol": {"ωB97M-V": 7.8, "PBE0-D3(BJ)": 10.9, "r²SCAN-D4": 9.7, "LC-ωPBE-D3(BJ)": -1.3, "CCSD(T)": 18.0, "ωB97M-V in C-PCM": 14.3}, "energy_without_thermal_terms_by_ωB97M-V_kJ_per_mol": -50.3, "centre": "Ga2", "centre's_charge": 1.12, "centre's_neighbours": [{"atoms": "Ga2–As5", "group": "AsH₃, which leaves", "length_ang": 2.53, "bond_order": 0.65, "charge": 0.39}, {"atoms": "Ga2–O1", "group": "OH", "length_ang": 1.835, "bond_order": 0.72, "charge": -0.93, "hydrogen_bonds_accepted": 0, "angle_from_the_leaving_atom": 100}, {"atoms": "Ga2–O3", "group": "OH", "length_ang": 1.851, "bond_order": 0.65, "charge": -0.89, "hydrogen_bonds_accepted": 1, "angle_from_the_leaving_atom": 98}, {"atoms": "Ga2–O4", "group": "OH₂", "length_ang": 1.949, "bond_order": 0.46, "charge": -0.72, "hydrogen_bonds_accepted": 0, "angle_from_the_leaving_atom": 94}, {"atoms": "Ga2–Cl6", "group": "Cl", "length_ang": 2.917, "bond_order": 0.28, "charge": -0.69, "hydrogen_bonds_accepted": 1, "angle_from_the_leaving_atom": 176}], "other_imaginary_modes_counted_as_real_per_cm": ["29i"]}, "the products' complex"], "barrier_at_25_C_kJ_per_mol": {"ωB97M-V": 90.6, "PBE0-D3(BJ)": 80.7, "r²SCAN-D4": 76.6, "LC-ωPBE-D3(BJ)": 80.3, "CCSD(T)": 89.4, "ωB97M-V in C-PCM": 103.7}}, "net_reaction": {"about": "That bond's reaction with the neutral reagent, between separate molecules in the continuum with no explicit water, each at 1 mol/L but for water, which is pure. Against eight measured equilibria, ωB97M-V's net reactions are 28 kJ/mol (109%) too favourable for the four in which HF replaces a borate's OH, and 6 (47%) off on average for the rest.", "smiles": "Cl + [OH][Ga]([OH])(<-[OH2])[AsH2] >> [AsH3] + [OH][Ga]([OH])(<-[OH2])[Cl]", "free_energy_at_25_C_kJ_per_mol": {"ωB97M-V": -68.0, "PBE0-D3(BJ)": -62.6, "r²SCAN-D4": -67.8, "LC-ωPBE-D3(BJ)": -67.1, "CCSD(T)": -65.4, "ωB97M-V in C-PCM": -65.9}, "energy_without_thermal_terms_by_ωB97M-V_kJ_per_mol": -67.6}, "starts_in_the_search": 10123, "series": ["Ga(OH)₂(H₂O) bound to an element of group V, in which what changes is the group that leaves", "M(OH)₂(H₂O)–AsH₂, in which what changes is the element M", "Ga(OH)₂(H₂O)–AsH₂ with each etchant"], "structures_ang": {"the separate cluster": ["O 1.204 1.830 0.206", "Ga 0.105 0.478 -0.433", "O -0.895 -0.061 1.330", "O -1.271 1.436 -1.225", "As 0.986 -1.588 -1.354", "H 2.050 1.479 0.519", "H -0.441 -0.756 1.840", "H -1.039 0.674 1.952", "H -1.886 0.853 -1.692", "H 1.527 -2.030 0.004", "H -0.340 -2.316 -1.146"], "the reactants' complex": ["O 1.377 -0.264 -0.412", "Ga 0.386 -0.389 1.282", "O 0.010 -2.207 1.238", "O -1.375 0.297 0.594", "As 1.203 0.922 3.132", "Cl -1.239 2.317 -1.694", "O -1.993 -2.057 -0.564", "O 1.793 2.293 -0.893", "O -0.322 -0.705 -2.376", "H 0.789 -0.513 -1.198", "H -0.149 -2.571 2.121", "H -1.848 -0.459 0.152", "H -1.318 1.018 -0.099", "H 1.470 2.111 2.212", "H 2.614 0.370 2.949", "H -2.775 -2.626 -0.507", "H -1.340 -2.387 0.106", "H 1.650 0.691 -0.586", "H 1.897 2.749 -0.042", "H 0.853 2.454 -1.152", "H -0.688 0.206 -2.352", "H -0.995 -1.250 -1.912"], "saddle 1": ["O -0.532 0.835 1.552", "Ga -0.828 1.245 -0.239", "O 1.043 0.914 -0.916", "O -1.473 -0.410 -1.129", "As -1.592 3.364 -1.119", "Cl -3.647 0.602 0.667", "O 1.381 -0.662 2.629", "O -0.031 -2.532 -0.734", "O 2.170 -1.184 0.152", "H -1.406 0.721 1.960", "H 1.552 0.137 -0.515", "H -0.927 -1.257 -0.976", "H -2.360 -0.531 -0.711", "H -2.328 2.680 -2.268", "H -0.328 3.566 -1.954", "H 0.129 -3.024 -1.554", "H 0.622 -0.113 2.274", "H 0.966 -1.422 3.064", "H 1.626 1.690 -0.890", "H 0.848 -2.172 -0.463", "H 2.003 -1.071 1.132", "H 3.113 -1.377 0.038"], "intermediate 1": ["O 0.907 -1.117 0.073", "Ga -0.868 -1.238 -0.555", "O -1.512 0.549 -0.043", "O -0.235 2.342 -1.467", "As -1.341 -1.604 -2.907", "Cl -1.984 -2.526 0.921", "O -1.084 1.142 2.467", "O 2.102 1.055 -1.008", "O 1.132 -0.395 2.650", "H 1.081 -0.731 1.713", "H 1.714 0.244 -0.582", "H -0.442 2.270 -2.411", "H -1.078 1.274 -0.598", "H -0.600 -2.939 -2.908", "H -0.096 -0.830 -3.333", "H 2.633 1.478 -0.316", "H -0.289 0.572 2.653", "H -1.378 0.794 0.930", "H 0.671 1.944 -1.365", "H -1.787 0.801 3.042", "H 1.032 -1.180 3.209", "H 1.421 -1.905 -0.164"], "saddle 2": ["O 1.371 -0.382 -2.055", "Ga 2.027 -0.854 -0.370", "O 2.371 0.753 0.522", "O -0.785 1.246 -1.640", "As 0.361 -2.002 0.993", "Cl 3.947 -2.000 -0.640", "O -2.909 -0.162 -0.720", "O -1.763 0.038 1.697", "O 0.023 1.940 0.982", "H 1.168 -1.161 -2.594", "H 2.989 1.319 0.035", "H -0.541 1.633 -0.773", "H -0.028 0.637 -1.848", "H -0.137 -3.182 0.205", "H 1.068 -2.700 2.121", "H -0.883 -0.969 1.488", "H -3.716 0.342 -0.907", "H -2.173 0.348 -1.156", "H 0.136 2.808 1.396", "H -1.155 0.812 1.536", "H 0.941 1.557 0.863", "H -2.312 -0.020 0.864"], "intermediate 2": ["O 1.340 0.856 -1.946", "Ga 1.356 0.096 -0.015", "O 0.499 1.623 0.619", "O -2.090 1.254 -0.189", "As 1.143 -1.084 2.502", "Cl 3.595 0.065 0.089", "O -1.143 1.180 -2.720", "O -2.040 -1.474 0.411", "O 0.468 -1.436 -0.589", "H 1.796 1.708 -2.042", "H 0.532 1.675 1.586", "H -1.596 1.186 -1.832", "H -1.188 1.467 0.164", "H 1.774 -2.438 2.732", "H 1.701 -0.388 3.723", "H -0.229 -1.398 3.054", "H 0.399 0.995 -2.293", "H -1.477 0.392 -3.176", "H -2.206 0.306 0.056", "H -1.110 -1.513 0.058", "H 0.416 -1.472 -1.557", "H -1.943 -1.602 1.367"], "saddle 3": ["O -0.659 0.508 -1.337", "Ga 1.087 0.092 -0.886", "O -2.431 -0.440 0.475", "O 1.589 1.962 -0.315", "As 0.042 -2.704 -1.638", "Cl 2.550 -0.109 -2.548", "O 0.118 2.665 1.695", "O 1.523 -0.694 0.729", "O -0.495 0.133 2.393", "H -0.769 1.467 -1.427", "H -3.212 0.133 0.461", "H 1.025 2.292 0.471", "H 2.519 2.069 -0.054", "H 0.927 -3.938 -1.643", "H -1.117 -3.360 -0.909", "H -0.518 -2.925 -3.032", "H -1.830 -0.078 -0.231", "H -0.190 1.770 2.013", "H 0.264 -0.234 1.875", "H 1.535 -1.660 0.668", "H -0.684 3.131 1.412", "H -1.274 -0.080 1.828"], "the products' complex": ["O -0.716 1.571 2.145", "Ga 0.643 1.208 0.957", "O 1.291 -0.507 1.125", "O -0.156 1.199 -0.816", "As 2.402 -0.152 -2.492", "Cl 2.211 2.763 0.877", "O -0.162 -2.424 -0.110", "O -3.006 0.228 1.596", "O -2.004 -0.539 -0.824", "H -0.878 2.521 2.247", "H 1.586 -0.706 2.026", "H -0.940 0.512 -0.874", "H 0.503 0.921 -1.497", "H 2.422 -1.670 -2.406", "H 3.750 0.018 -1.809", "H 2.978 -0.107 -3.900", "H -0.462 -3.064 0.552", "H 0.393 -1.770 0.392", "H -3.735 0.865 1.549", "H -2.204 0.766 1.834", "H -2.474 -0.310 0.018", "H -1.442 -1.323 -0.592"], "saddle 4": ["O 2.661 0.526 1.456", "Ga 0.887 0.547 0.929", "O -0.223 0.464 2.426", "O 2.307 -1.925 -1.621", "As 0.142 1.981 -0.890", "Cl -2.105 0.634 -3.029", "O 0.590 -1.306 0.309", "O -1.894 -1.514 -0.500", "O -2.734 -0.007 1.594", "H 3.221 0.988 0.815", "H -0.195 1.288 2.936", "H 3.131 -2.292 -1.262", "H 2.581 -1.115 -2.081", "H -0.229 3.259 -0.173", "H 1.447 2.451 -1.492", "H -1.128 1.298 -2.134", "H -0.346 -1.435 -0.055", "H 1.231 -1.563 -0.417", "H -2.022 -0.969 -1.300", "H -2.300 -0.985 0.236", "H -1.827 0.182 1.968", "H -3.197 -0.508 2.282"], "intermediate 3": ["O -2.247 1.674 0.993", "Ga -1.072 0.513 0.173", "O -0.847 0.209 -1.646", "O -0.027 -0.670 1.344", "As 0.975 2.200 0.166", "Cl -1.502 -3.293 1.757", "O 2.341 -1.046 0.367", "O -2.625 -0.912 0.254", "O 1.595 -0.753 -2.208", "H -1.858 2.553 1.112", "H -1.525 -0.400 -1.978", "H 0.920 -0.844 1.005", "H 2.153 -0.967 -0.609", "H 1.842 2.278 1.394", "H 0.636 3.659 0.008", "H 2.037 2.069 -0.892", "H 2.665 -1.950 0.497", "H -0.438 -1.562 1.537", "H -3.403 -0.566 0.723", "H -2.387 -1.767 0.713", "H 2.082 -0.050 -2.664", "H 0.685 -0.377 -2.045"], "saddle 5": ["O -1.908 1.712 1.539", "Ga -0.838 0.866 0.311", "O -1.018 0.766 -1.528", "O 0.096 -0.659 1.086", "As 1.190 2.378 0.371", "Cl -3.232 -0.786 0.084", "O 2.204 -1.186 -0.333", "O -1.406 -2.763 1.560", "O 1.217 -0.221 -2.648", "H -2.759 1.242 1.552", "H -1.798 0.217 -1.715", "H -0.430 -1.491 1.302", "H 0.925 -0.928 0.560", "H 2.057 2.276 1.590", "H 0.927 3.853 0.302", "H 2.187 2.189 -0.733", "H 1.919 -0.862 -1.231", "H 2.390 -2.131 -0.443", "H -2.184 -2.307 1.156", "H -1.630 -2.867 2.498", "H 1.716 0.533 -2.998", "H 0.376 0.170 -2.281"]}, "run_times": ["search by a learned potential (OrbMol-v2) plus a model of solvation, 7 runs (11 to 22 atoms): 94 to 1,687 s each on 16 vCPUs (AMD EPYC, Intel Xeon).", "convergence of saddles, with the descents to their ends, by B3LYP-D4 in C-PCM water, in PySCF, 6 runs (22 atoms): 257 to 1,612 s each on 8 vCPUs (AMD EPYC, Intel Xeon).", "relaxation of the lowest candidates by B3LYP-D4 in C-PCM water, in PySCF, 7 runs (22 atoms): 264 to 565 s each on 8 vCPUs (AMD EPYC, Intel Xeon).", "vibrations by B3LYP-D4 in C-PCM water, in PySCF, 12 runs (22 atoms): 483 to 1,113 s each on 16 vCPUs (AMD EPYC, Intel Xeon).", "def2-TZVPD single points in PySCF, in four functionals in SMD water, and in ωB97M-V also in C-PCM and a vacuum, 17 runs (2 to 22 atoms): 9 to 891 s each on 4 vCPUs (AMD EPYC, Intel Xeon).", "relaxation of the lowest candidates by B3LYP-D4 in C-PCM water, in PySCF, 5 runs (2 to 11 atoms): 16 to 324 s each on 4 vCPUs (AMD EPYC).", "vibrations by B3LYP-D4 in C-PCM water, in PySCF, 5 runs (2 to 11 atoms): 7 to 272 s each on 4 vCPUs (AMD EPYC).", "search by a learned potential (OrbMol-v2) plus a model of solvation, 3 runs (2 to 9 atoms): 9 to 285 s each on 4 vCPUs (AMD EPYC)."]}